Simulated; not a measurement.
{"title": "The residual resistivity of CuAl2 (θ phase) with Zr on sites of Al, 2.9 for each 100 of all its sites, which is 4% of its Al sites", "composition, at.%": {"Cu": 33.3, "Al": 63.8, "Zr": 2.9}, "the perfect crystal": "CuAl2 (θ phase), I4/mcm (140)", "series": ["The residual resistivity of CuAl2 (θ phase) with Zr on sites of Al", "The residual resistivity of CuAl2 (θ phase) with defects, about 3 for each 100 of all the crystal's sites", "The residual resistivity of aluminides with Zr on sites of Al, about 3 for each 100 of all the crystal's sites"], "method": "The Kubo–Greenwood formula, summed by our own script on the levels and velocities of plane-wave PAW DFT in VASP 6.6.1, in r²SCAN, PBEsol and LDA, all on structures that PBEsol relaxed at 400 eV on 2×2×2 k-points. Each method has one self-consistent run on each cell, on 8 other inequivalent k-points, at 400 eV, with a Gaussian smearing of 0.1 eV and the PBE PAW datasets Al, Cu and Zr_sv. The runs have no spin, and no moments were tried. A periodic cell conducts perfectly by itself, so each one's conductivity, as a mean over directions, was summed with an added scattering rate η of 0.1 to 0.5 eV (a Lorentzian's half width), and fitted to 1/(ρ + aη) + cη. The result is the cells' mean ρ, and the extrapolation is our own. The atoms are at rest, so it leaves out phonons, as well as grain boundaries, surfaces, spin–orbit coupling and localisation beyond the cell.", "structures found by": "Three supercells of different shapes each had 70 Cu and 140 Al sites. In each, 6 random Al atoms were replaced by Zr. Each cell was shaken and relaxed on the learned potential PET-MAD, and PBEsol then relaxed its atoms and its cell. The disorder is frozen in, and wasn't annealed. We didn't calculate whether the crystal would hold so much, or would hold it in this form, so a real film may instead have other defects, clusters or a second phase.", "our tests": "We compared about 680 of our results with about 3 defects for each 100 sites, in PBEsol, with the dilute limit by another method and program, which they needn't match exactly. In hosts with ample carriers, about 530 defects with no spin gave a median of 0.99 times that limit, with four fifths between 0.78 and 1.22 times, and all between 0.3 and 2.5. Another 70 weak scatterers, whose limit is under 5 µΩ·cm, gave 0.8 to 2.3 times, and 34 that were run with spin 0.2 to 1.9. In semimetals and other hosts with few carriers, 46 gave 0.1 to 3.3 times. That leaves out the cases that we call unresolved and ten whose guests lay in another place, and no larger amount was compared. The functionals share these errors, so their spread is no bound on them.", "lab check": "This method narrowly passed its lab check on crystals. r²SCAN (or PBEsol, for three with moments) was off by a factor of 1.32 on average, where our limit for passing is 1.35, against the measured residual resistivities of 21 crystals with 2 to 26% of vacancies or solutes. It gave 0.6 to 1.3 times the measured value, but 3.5 times for one nitride whose perfect crystal is unstable. It put in the right order all ten pairs that differ only in amount, and whose measured values differ by over 20%. None had interstitials or exchanged atoms, and none was of NiAl, TiN, Ru, Mo, Rh or Ir.", "doubts": ["Some of these results are doubtful; see the notes after them."], "results": {"r²SCAN": {"the residual resistivity, in µΩ·cm": 31.8, "the same from each cell alone, µΩ·cm": [35.6, 27.2, 32.4], "the same from η of 0.2 to 0.6 eV, µΩ·cm": 33.0, "the same for the perfect crystal, which should give zero, µΩ·cm": 0.8, "states at the Fermi level, per eV and atom": 0.32, "the perfect crystal's states there": 0.29}, "PBEsol": {"the residual resistivity, in µΩ·cm": 30.6, "the same from each cell alone, µΩ·cm": [33.9, 27.0, 30.9], "the same from η of 0.2 to 0.6 eV, µΩ·cm": 31.8, "the same for the perfect crystal, which should give zero, µΩ·cm": 0.7, "states at the Fermi level, per eV and atom": 0.34, "the perfect crystal's states there": 0.31}, "LDA": {"the residual resistivity, in µΩ·cm": 30.2, "the same from each cell alone, µΩ·cm": [33.4, 27.0, 30.3], "the same from η of 0.2 to 0.6 eV, µΩ·cm": 31.4, "the same for the perfect crystal, which should give zero, µΩ·cm": 0.7, "states at the Fermi level, per eV and atom": 0.34, "the perfect crystal's states there": 0.31}}, "the methods' range, as % of their mean": 5, "the resistivity over the number of defects for each 100 of all the sites, µΩ·cm": {"r²SCAN": 11, "PBEsol": 11, "LDA": 11}, "each element's rough share of the states at the Fermi level within the atoms' spheres, in r²SCAN, %": {"Cu": 50, "Al": 38, "Zr": 12}, "the relaxed cells, in PBEsol": {"density, g/cm³": 4.66, "the perfect crystal's density, g/cm³": 4.49, "swelling over the perfect crystal with as many sites, % by volume (unsure by 0.5 points or more)": 1.0, "the largest principal strain of any cell against the perfect crystal, at equal volumes, % (unsure by up to 2 points)": 0.9, "rms move of the atoms from their sites, Å": 0.22, "shortest and typical distance from an atom of the first element to the nearest of the second, Å": {"Zr–Zr": [3.62, 5.34], "Zr–Cu": [2.65, 2.86], "Zr–Al": [2.7, 2.79], "Cu–Cu": [2.38, 2.43], "Cu–Al": [2.36, 2.49], "Al–Al": [2.56, 2.71]}}, "the first cell": {"vectors, Å": [[-11.964, -5.958, 4.828], [-6.053, 12.027, -4.865], [-3.001, -9.02, -12.195]], "atoms, Å": [["Al", -15.96, -6.91, -7.39], ["Al", -15.96, -5.04, -9.77], ["Al", -17.07, -3.9, -7.29], ["Al", -14.11, 0.87, -12.18], ["Al", -12.97, -3.93, -9.78], ["Al", -12.91, -2.13, -12.11], ["Al", -14.11, -0.99, -9.76], ["Al", -5.04, -8.04, -9.72], ["Al", -10.07, -1.11, -12.25], ["Al", -10.14, 0.89, -14.6], ["Al", -11.13, 2.04, -12.18], ["Al", -14.07, -4.99, -7.33], ["Al", -12.97, -9.91, -4.93], ["Al", -12.88, -7.96, -7.34], ["Al", -14.04, -6.88, -4.93], ["Al", -11.04, -2.02, -9.76], ["Al", -9.98, -5.05, -9.73], ["Al", -11.03, -3.94, -7.33], ["Al", -8.22, 0.9, -12.05], ["Al", -6.91, -3.93, -9.81], ["Al", -6.97, -2.07, -12.18], ["Al", -8.15, -0.88, -9.89], ["Al", -7.93, -4.9, -7.31], ["Al", -12.98, 2.03, -9.75], ["Al", -6.95, -8.05, -7.33], ["Al", -8.02, -6.98, -4.92], ["Al", -5.03, -1.99, -9.84], ["Al", -3.93, -6.85, -7.32], ["Al", -4.02, -4.92, -9.65], ["Al", -11.03, -8.04, -4.9], ["Al", -16.09, -1.0, -7.49], ["Al", -16.02, 0.9, -9.78], ["Al", -17.08, 2.09, -7.45], ["Al", -14.12, 0.93, -7.33], ["Al", -12.97, -3.9, -4.89], ["Al", -12.98, -2.04, -7.36], ["Al", -14.05, -0.93, -4.91], ["Al", -11.1, 4.01, -9.78], ["Al", -10.07, -0.88, -7.32], ["Al", -10.04, 1.04, -9.79], ["Al", -11.09, 2.08, -7.36], ["Al", -2.0, -4.88, -7.22], ["Al", -7.01, 2.1, -9.79], ["Al", -7.03, 4.01, -12.11], ["Al", -8.09, 5.2, -9.77], ["Al", -11.05, -1.99, -4.87], ["Al", -9.87, -6.9, -2.62], ["Al", -9.93, -5.02, -4.92], ["Al", -11.01, -3.91, -2.49], ["Al", -8.09, 1.11, -7.37], ["Al", -6.9, -3.89, -4.82], ["Al", -7.48, -1.47, -7.31], ["Al", -8.11, -0.83, -4.74], ["Al", -17.02, -1.96, -4.93], ["Al", -3.92, -0.86, -7.37], ["Al", -15.96, -4.98, -4.93], ["Al", -5.06, 2.08, -7.34], ["Al", -5.0, -1.96, -4.82], ["Al", -9.92, 5.15, -7.38], ["Al", -3.94, -4.88, -4.99], ["Al", -4.99, -3.93, -2.46], ["Al", -13.97, -4.95, -2.46], ["Al", -12.91, -7.97, -2.57], ["Al", -13.98, -6.86, -0.06], ["Al", -10.48, -7.48, -0.04], ["Al", -15.94, -0.91, -2.52], ["Al", -15.93, 0.97, -4.95], ["Al", -17.04, 2.08, -2.43], ["Al", -7.98, -5.01, -2.49], ["Al", -13.02, 2.04, -4.93], ["Al", -13.0, 4.0, -7.38], ["Al", -13.96, 5.1, -4.93], ["Al", -14.06, 1.02, -2.47], ["Al", -12.93, -3.92, -0.05], ["Al", -12.95, -2.01, -2.48], ["Al", -14.05, -0.89, -0.02], ["Al", -11.12, 3.93, -5.04], ["Al", -9.99, -0.94, -2.46], ["Al", -10.04, 1.03, -4.91], ["Al", -11.09, 2.0, -2.45], ["Al", -7.99, 7.09, -7.42], ["Al", -7.02, 2.08, -4.97], ["Al", -6.99, 4.02, -7.38], ["Al", -7.95, 4.97, -4.88], ["Al", -11.01, -2.0, -0.03], ["Al", -15.89, 5.19, -2.34], ["Al", -9.89, -4.91, -0.04], ["Al", -11.0, -3.88, 2.42], ["Al", -8.1, 0.96, -2.44], ["Al", -6.91, -3.94, -0.04], ["Al", -6.92, -2.01, -2.47], ["Al", -8.03, -0.92, -0.02], ["Al", -5.03, 3.97, -4.97], ["Al", -3.93, -1.04, -2.42], ["Al", -3.92, 0.95, -5.02], ["Al", -4.49, 1.52, -2.4], ["Al", -1.93, 0.95, -2.43], ["Al", -7.1, 7.91, -4.82], ["Al", -7.0, 9.98, -7.24], ["Al", -2.02, -1.02, 0.05], ["Al", -13.96, 7.09, -2.43], ["Al", -13.01, 2.05, -0.01], ["Al", -13.05, 3.99, -2.46], ["Al", -17.05, -3.91, -12.26], ["Al", -5.0, -2.02, 0.01], ["Al", -10.46, 4.57, -2.48], ["Al", -9.91, 6.92, -4.97], ["Al", -11.08, 8.07, -2.43], ["Al", -14.1, -5.1, -12.11], ["Al", -12.91, -9.9, -9.83], ["Al", -9.97, 0.98, -0.01], ["Al", -14.04, -6.94, -9.78], ["Al", -6.99, 2.03, 0.04], ["Al", -10.93, -4.08, -12.2], ["Al", -17.16, 3.92, -0.15], ["Al", -3.9, 5.08, -2.43], ["Al", -15.97, 1.01, -0.05], ["Al", -8.17, -1.1, -14.63], ["Al", -11.0, -8.0, -9.75], ["Al", -16.07, -1.03, -12.09], ["Al", -9.9, -11.07, -9.79], ["Al", -10.98, -9.9, -7.33], ["Al", -8.04, -5.09, -12.11], ["Al", -6.93, -10.03, -9.75], ["Al", -3.88, 0.89, 0.17], ["Al", -8.07, -6.97, -9.73], ["Al", -16.99, -7.97, -9.78], ["Al", -3.95, -6.98, -12.15], ["Al", -12.92, -2.0, 2.41], ["Al", -5.0, -3.98, -12.18], ["Al", -14.02, -10.99, -7.37], ["Al", -7.58, 1.48, -14.6], ["Al", -18.97, -1.94, -12.29], ["Al", -14.1, -12.83, -4.94], ["Cu", -18.03, -5.95, -8.56], ["Cu", -6.06, 0.02, -10.98], ["Cu", -15.01, -3.02, -10.98], ["Cu", -15.04, -3.0, -8.55], ["Cu", -12.07, -0.05, -13.37], ["Cu", -12.06, -0.01, -10.95], ["Cu", -14.94, -8.92, -6.18], ["Cu", -14.97, -8.87, -3.73], ["Cu", -12.07, -5.92, -8.56], ["Cu", -12.07, -5.9, -6.09], ["Cu", -8.98, -3.03, -10.92], ["Cu", -8.99, -2.94, -8.53], ["Cu", -8.93, -9.13, -6.09], ["Cu", -15.02, 2.99, -8.56], ["Cu", -6.0, -5.99, -8.53], ["Cu", -5.97, -5.96, -6.11], ["Cu", -18.12, 0.06, -8.59], ["Cu", -17.99, 0.08, -6.16], ["Cu", -15.01, -2.95, -6.12], ["Cu", -14.99, -2.95, -3.7], ["Cu", -12.05, 0.01, -8.54], ["Cu", -12.04, 0.01, -6.12], ["Cu", -9.07, 3.1, -10.99], ["Cu", -9.04, 3.09, -8.59], ["Cu", -11.97, -5.94, -3.69], ["Cu", -11.93, -5.94, -1.27], ["Cu", -9.0, -2.93, -6.08], ["Cu", -8.97, -2.97, -3.69], ["Cu", -6.02, 0.03, -8.56], ["Cu", -6.01, 0.04, -6.1], ["Cu", -5.95, -5.98, -3.71], ["Cu", -11.99, 6.04, -6.14], ["Cu", -2.97, -2.87, -6.12], ["Cu", -2.95, -2.93, -3.67], ["Cu", -5.99, 6.03, -8.57], ["Cu", -6.01, 6.0, -6.13], ["Cu", -15.04, 3.03, -6.14], ["Cu", -15.03, 3.05, -3.69], ["Cu", -14.97, -2.93, -1.27], ["Cu", -3.01, 3.01, -3.66], ["Cu", -12.05, 0.04, -3.68], ["Cu", -12.02, 0.02, -1.24], ["Cu", -9.05, 3.06, -6.15], ["Cu", -9.02, 3.03, -3.69], ["Cu", -11.94, -5.95, 1.19], ["Cu", -11.95, -5.96, 3.63], ["Cu", -8.95, -2.96, -1.27], ["Cu", -8.96, -2.96, 1.17], ["Cu", -6.02, 0.09, -3.67], ["Cu", -6.0, 0.01, -1.22], ["Cu", -9.05, 9.02, -6.08], ["Cu", -9.07, 8.97, -3.64], ["Cu", -15.03, 3.06, -1.24], ["Cu", -18.03, -5.96, -11.01], ["Cu", -12.0, 6.05, -3.7], ["Cu", -11.96, 6.03, -1.22], ["Cu", -12.0, 0.02, 1.19], ["Cu", -14.94, -8.96, -8.59], ["Cu", -9.01, 3.02, -1.24], ["Cu", -12.02, -6.01, -10.99], ["Cu", -5.96, 5.94, -3.67], ["Cu", -8.94, -3.08, -13.39], ["Cu", -11.95, -11.91, -8.59], ["Cu", -12.01, -11.93, -6.15], ["Cu", -8.99, -9.02, -10.99], ["Cu", -8.93, -9.1, -8.57], ["Cu", -2.99, 3.01, -1.18], ["Cu", -6.01, -6.02, -10.95], ["Cu", -9.03, 3.02, -15.82], ["Cu", -9.07, 3.04, -13.39], ["Zr", -17.6, -2.48, -9.79], ["Zr", -9.84, -6.87, -7.3], ["Zr", -5.47, -3.41, -7.31], ["Zr", -18.48, 2.59, -4.93], ["Zr", -8.43, 6.48, -2.44], ["Zr", -6.45, 3.46, -2.48]]}, "notes_on_the_results": {"doubts": ["In the relaxation up to 16 of a cell's atoms on sites moved by over 0.6 Å, so many of its defects may have changed their form, and the name says only how they began."]}, "run_times": ["relaxations with the learned potential PET-MAD, and not DFT, 4 runs (210 atoms): 39 to 57 s each on 4 vCPUs (AMD EPYC, Intel Xeon).", "PBEsol relaxation, in VASP, 6 runs (210 atoms): 405 to 5,992 s each on 32 vCPUs (AMD EPYC, Intel Xeon).", "r²SCAN single point with optical matrix elements, in VASP, 6 runs (210 atoms): 1,344 to 2,556 s each on 32 vCPUs (AMD EPYC, Intel Xeon).", "PBEsol single point with optical matrix elements, in VASP, 6 runs (210 atoms): 1,406 to 3,140 s each on 32 vCPUs (AMD EPYC, Intel Xeon).", "LDA single point with optical matrix elements, in VASP, 6 runs (210 atoms): 1,351 to 2,642 s each on 32 vCPUs (AMD EPYC, Intel Xeon)."]}